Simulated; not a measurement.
{"formula": "CuGa2AsTe2", "space_group": "I-4m2", "property": "point defect", "of": {"defect": "N on Te's site"}, "method": {"name": "HSE06 supercell at one k-point, with the atoms held where r²SCAN+rVV10 left them after a search in PBEsol, and corrected for its size", "program": "VASP 6.6.1, with our DFT code for the band gap and the permittivities, and pydefect 0.10.1 for the correction", "known_error": "Only two deep acceptors' levels were checked, which were 0.06 and 0.13 eV deeper than measured."}, "notes": ["Charges from +1 to −1 were calculated, in a supercell of 54 atoms whose images lie 12.4 Å apart. There, at one mean-value k-point, away from Γ, VASP relaxed seven defect structures with PBEsol, and then, with r²SCAN+rVV10, the best at each charge that the defect held. A relaxation stops, often at its first step in the second functional, once it is predicted to gain under 4 meV more in the first or 8 meV in the second, and that gain is counted. One that runs out of steps may have up to 50 meV left. The size correction (after Kumagai and Oba) uses a static permittivity of 12.3 to 12.5 by axis, from our DFT code's perturbation theory with r²SCAN. That functional gives this crystal a direct gap of only 0.42 eV, so the permittivity is a rough one, from a coarse k-mesh that avoids the points of high symmetry.", "Only the nearest neighbours are listed, so longer bonds may be left out.", "A shallow level's depth isn't the hybrid's own, since the model takes its mass and permittivity from the study in r²SCAN.", "The remaining notes are on the crystal's structure and ground state.", "The ground state's two gaps alone don't show whether spin–orbit coupling has inverted the bands.", "r²SCAN+rVV10 puts Cu's and Ag's filled d levels too high, so such a compound's gap is typically 0.6 to 1.1 eV too narrow, and can close.", "With spin–orbit coupling a gap in r²SCAN+rVV10 is usually too narrow, unless the bands are inverted, so it needn't be nearer the real one than the gap without."], "caution": "Some of these results are doubtful; see the notes after them.", "structure": {"cell": {"a": 4.141, "c": 17.755}, "sites": [["Cu", "2a", 0, 0, 0], ["Ga", "4e", 0, 0, 0.3266], ["As", "2c", 0, 0.5, 0.25], ["Te", "4f", 0, 0.5, 0.582]], "relaxed_in": "r²SCAN+rVV10", "starting_structure": "a calculated one, made by putting other elements into a structure from the Materials Project or the Crystallography Open Database and relaxing it with the learned potential PET-OMat"}, "values": {"host_band_gap_eV": 0.94, "stable_charges": [0, -1], "transition_levels": [{"charges": "0/-1", "above_valence_band_eV": 0.03, "below_conduction_band_eV": 0.91, "kind": "shallow acceptor"}]}, "ground_state": {"method": "r²SCAN+rVV10", "program": "our DFT code", "energy_above_hull_meV_per_atom": 17, "magnetic_order": "none"}, "notes_on_the_results": {"notes": ["VASP then ran HSE06 on two of the defect's structures and on the perfect cell, with the atoms held. Those are the states that were stable in r²SCAN or might become so, and the hybrid hasn't tested any other charge. The valence-band top is the perfect cell's highest level, moved by r²SCAN's step from its k-point to the true top, and the gap of 0.9 eV is HSE06's by our DFT code. These values leave out spin–orbit coupling, which narrows the ground state's gap by 0.15 eV.", "As the Fermi level rises through the gap, the defect's charge goes from 0 to −1. (0/−1) is shallow: no deeper state of its hole was found, and a hydrogen-like model with a calculated band mass of 0.39 free-electron masses binds it by roughly 0.034 eV. No positive state was found to be stable in the gap.", "Counting from the valence-band top, the study from r²SCAN+rVV10's energies, in the same gap, has (0/−1) shallow, about 0.034 eV from the valence-band top by a hydrogen-like model.", "At a charge of −1, it has 2 Ga at 1.96 Å and 2 Cu at 1.98 Å, where Te had 2 Cu at 2.53 Å and 2 Ga at 2.63 Å, and lies 0.3 Å off the site, and 2 Cu atoms have moved 0.7 to 0.8 Å towards the defect's site.", "In HSE06 some of the charge is in a band at a charge of 0, so that state is left out.", "These further numbers aren't settled. A state at a charge of 0 isn't counted, since some of the charge is in a band. If it is counted, then by HSE06's own states, at 0 and −1, (0/−1) lies 0.03 eV above the valence-band top. The energy of so spread a hole depends on the cell. At its one k-point, the perfect crystal's highest filled level lies 0.18 eV below the valence-band top, and the hole gains up to 0.10 eV by exchange with itself."]}, "run_times": {"this_property": ["Our DFT code, r²SCAN single point, 2 runs (6 atoms): 8 s (64 k-points) and 9 s (243 k-points) on 4 vCPUs (AMD EPYC).", "Our DFT code, r²SCAN single point with band energies, 3 runs (6 atoms): from 9 s (147 k-points, bands at 4 k-points) to 16 s (144 k-points, bands at 87 k-points) on 4 vCPUs (AMD EPYC), summing to 38 s.", "Our DFT code, HSE06 single point with band energies (6 atoms, 147 k-points, bands at 4 k-points): 87 s on 16 vCPUs (AMD EPYC).", "Our DFT code, HSE06 single point (6 atoms, 147 k-points): 37 s on 16 vCPUs (AMD EPYC).", "Our DFT code, r²SCAN DFPT permittivity and Born charges with their ground state (6 atoms, 64 k-points): 4.2 min on 4 vCPUs (AMD EPYC).", "Our DFT code, r²SCAN DFPT Γ-point phonons with their ground state (6 atoms, 64 k-points): 18 min on 4 vCPUs (AMD EPYC).", "pydefect, finite-size charge corrections, 7 runs: 2 s each on 4 vCPUs, summing to 14 s.", "Its runs, timed or not, include those on the perfect crystal, and the semilocal search for the defect's structures."]}}